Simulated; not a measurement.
{"material": "5 layers of MoS₂, stacked as AbA CaC AbA BcB CbC", "series": ["5 layers of MoS₂: the stacking changes"], "method": "Plane-wave PAW DFT in VASP, with static nuclei and a dipole correction, for a free-standing stack. It's relaxed in r²SCAN+rVV10 at 380 eV and 12×12 k-points, and again in each of rev-vdW-DF2, optB86b-vdW and LDA, on that method's own lattice. The lattice is the lone layer's. HSE06-D3(BJ) gives single points on the r²SCAN+rVV10 structures, at 350 eV and 6×6 k-points. Levels are generalised Kohn–Sham ones, on the mesh and the lines of symmetry, or for HSE06 on its mesh and at the main method's edges and valleys. Spin–orbit coupling is left out unless it's named, and starts with spin were tried in r²SCAN+rVV10. Each layer's type of structure is assumed, and it may never have been made in that form. The stacking is chosen, and keeps its threefold symmetry. It needn't be the lowest. The FFT grids are set by hand, so that compared runs share them, and VASP warns wherever one is under its accurate size.", "definitions": "A stacking's letters are its planes' sites from the bottom, with capitals for the anions and a space between layers. Two layers are parallel if the sites run the same way from the first plane of each to its second. The binding energy is against the layers alone on the same lattice, per area of one interface, and a spacing is between the facing planes of atoms. The potential's step is the electrostatic potential in the vacuum above less that below, and so is positive where the dipole points up. An electron's vacuum level is that much higher below than above. The polarisation is the dipole per area, which is ε₀ times the step. The moved electrons are those that cross the middle of a gap as the layers are put together.", "known_errors": ["Against measurements, r²SCAN+rVV10's mean absolute error, as a share of their mean, is 16% for the steps of BN's and four dichalcogenides' parallel stacks of 2 to 6 layers (chiefly Wang et al., arXiv:2108.07659, and Cao et al., arXiv:2407.20303; 14 values, mostly too low; 18% in changes between like cases, with 13 of 16 the right way; mark met); 0.3% for hexagonal layers' lattice constants, against their bulk crystals' (11 values, mostly too high; 2.2% in changes between like cases, with 53 of 53 the right way; mark met); 1.6% for the distances between layers' middles, against their bulk crystals' (13 values, mostly too high; 3.4% in changes between like cases, with 67 of 67 the right way; mark met). The marks are our own, and were set beforehand.", "r²SCAN+rVV10's steps are 10% off measured ones in bilayers and 20% in thicker stacks, for BN and dichalcogenides. It puts MoS₂'s above those of WS₂, MoSe₂ and WSe₂, where the one study of all four puts it lowest.", "The LDA has no long-range dispersion. Its binding energies in an early sample of bilayers differ from r²SCAN+rVV10's by 34% (144 cases, mostly below, and 50% at worst).", "Band edges and gaps weren't checked against measurements. These methods' gaps, HSE06's included, are usually under a free layer's quasiparticle gap."], "layers": [{"layer": "MoS₂", "structure": "trigonal prismatic (H)", "r²SCAN+rVV10": {"own_lattice_constant_A": 3.171, "strain_percent": 0.0, "size_of_its_own_step_V": 0.0}}], "each_layer_against_the_one_below": ["parallel", "parallel", "parallel", "antiparallel"], "lattice_constant_A": {"r²SCAN+rVV10": 3.171, "rev-vdW-DF2": 3.163, "optB86b-vdW": 3.161, "LDA": 3.12}, "binding_energy_meV_per_A2": {"r²SCAN+rVV10": 22.19, "LDA": 12.66}, "spacings_from_the_bottom_A": {"r²SCAN+rVV10": [3.102, 3.092, 3.091, 3.119], "rev-vdW-DF2": [3.019, 3.017, 3.016, 3.041], "optB86b-vdW": [3.037, 3.036, 3.035, 3.059], "LDA": [2.895, 2.898, 2.897, 2.924]}, "potential's_step_mV": {"r²SCAN+rVV10": -57.7, "rev-vdW-DF2": -63.3, "optB86b-vdW": -59.6, "LDA": -82.3, "HSE06-D3(BJ)": -53.0}, "methods_agree_on_its_sign": "yes", "polarisation_pC_per_m": {"r²SCAN+rVV10": -0.511, "rev-vdW-DF2": -0.56, "optB86b-vdW": -0.528, "LDA": -0.729, "HSE06-D3(BJ)": -0.469}, "rise_of_the_mean_potential_at_the_atoms_from_each_layer_to_the_next_mV": {"r²SCAN+rVV10": [61.8, -55.4, -57.0, -8.7], "rev-vdW-DF2": [70.1, -61.8, -63.3, -10.3], "rev-vdW-DF2 with spin–orbit coupling": [70.0, -61.7, -63.3, -10.3], "optB86b-vdW": [65.5, -58.1, -59.6, -9.2], "LDA": [94.4, -81.2, -83.1, -15.4], "HSE06": [56.4, -50.8, -52.2, -7.5]}, "electrons_moved_up_across_each_gap_1e12_per_cm2": {"r²SCAN+rVV10": [-1.81, 1.8, 1.78, 0.05]}, "gap_eV": {"r²SCAN+rVV10": 1.061, "rev-vdW-DF2": 0.93, "rev-vdW-DF2 with spin–orbit coupling": 0.902, "optB86b-vdW": 0.964, "LDA": 0.786, "HSE06": 1.475}, "valence_and_conduction_edges_against_the_vacuum_above_eV": {"r²SCAN+rVV10": [-5.561, -4.5], "rev-vdW-DF2": [-5.577, -4.647], "rev-vdW-DF2 with spin–orbit coupling": [-5.573, -4.672], "optB86b-vdW": [-5.547, -4.583], "LDA": [-5.48, -4.693], "HSE06": [-5.796, -4.321]}, "their_places": {"r²SCAN+rVV10": ["Γ, with 2%, 13%, 35%, 39% and 10% on the layers from the bottom", "K, with 0%, 100%, 0%, 0% and 0% on the layers from the bottom"], "rev-vdW-DF2 with spin–orbit coupling": ["Γ, with 2%, 12%, 34%, 41% and 11% on the layers from the bottom", "0.56 of the way from Γ to K, with 14%, 43%, 30%, 11% and 3% on the layers from the bottom"], "HSE06": ["Γ, with 3%, 15%, 36%, 37% and 9% on the layers from the bottom", "K, with 0%, 100%, 0%, 0% and 0% on the layers from the bottom"]}, "r²SCAN+rVV10_structure": {"cell_A": [[2.7463, -1.5856, 0.0], [2.7463, 1.5856, 0.0], [0.0, 0.0, 43.0]], "fractional_positions": {"S": "0.0000 0.0000 0.1747; 0.0000 0.0000 0.2472; 0.6667 0.6667 0.3193; 0.6667 0.6667 0.3918; 0.0000 0.0000 0.4637; 0.0000 0.0000 0.5362; 0.3333 0.3333 0.6080; 0.3333 0.3333 0.6805; 0.6667 0.6667 0.7531; 0.6667 0.6667 0.8256", "Mo": "0.3333 0.3333 0.2109; 0.0000 0.0000 0.3555; 0.3333 0.3333 0.4999; 0.6667 0.6667 0.6443; 0.3333 0.3333 0.7893"}}, "run_times": ["r²SCAN+rVV10 relaxation in VASP, 3 runs (3 atoms): 91 to 119 s each on 8 vCPUs (AMD EPYC).", "r²SCAN+rVV10 relaxation in VASP (15 atoms): 534 s on 16 vCPUs (AMD EPYC).", "r²SCAN+rVV10 single point and bands in VASP (15 atoms): 459 s on 32 vCPUs (AMD EPYC).", "rev-vdW-DF2 relaxation in VASP, 3 runs (3 to 15 atoms): 71 to 530 s each on 8 vCPUs (AMD EPYC, Intel Xeon).", "rev-vdW-DF2 single point and bands in VASP (15 atoms): 234 s on 16 vCPUs (AMD EPYC).", "rev-vdW-DF2 single point and bands with spin–orbit coupling in VASP (15 atoms): 1,130 s on 32 vCPUs (AMD EPYC).", "optB86b-vdW relaxation in VASP, 3 runs (3 to 15 atoms): 59 to 469 s each on 8 vCPUs (AMD EPYC, Intel Xeon).", "optB86b-vdW single point and bands in VASP (15 atoms): 198 s on 16 vCPUs (AMD EPYC).", "LDA relaxation in VASP, 3 runs (3 to 15 atoms): 29 to 798 s each on 8 vCPUs (AMD EPYC, Intel Xeon).", "LDA single point and bands in VASP (15 atoms): 406 s on 16 vCPUs (Intel Xeon).", "r²SCAN+rVV10 single points with spin in VASP (15 atoms): 1,047 s on 16 vCPUs (AMD EPYC).", "r²SCAN+rVV10 single points of the layers, together and alone, in VASP (15 atoms): 493 s on 16 vCPUs (AMD EPYC).", "HSE06-D3(BJ) single point in VASP (15 atoms): 1,206 s on 32 vCPUs (Intel Xeon)."]}